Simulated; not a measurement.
{"formula": "La2CoMnO6", "space_group": "R-3", "property": "orbital make-up of the electronic states", "method": {"name": "r²SCAN+U (U = 2.3 eV on Co and 1.7 eV on Mn), with Löwdin's projections of the states", "program": "our DFT code", "known_error": "In our tests on eleven compounds of Cr to Ni, VASP's U, which acts on other orbitals than our DFT code's, gave the d states 1 to 9 points more of the valence edge, in one made the lowest empty state another band's, and moved the d states' centre up by up to 0.4 eV and the anion's p down by up to 0.6 in the five where those were compared, while another choice of orbitals often changes a share by 10 to 60% of itself."}, "notes": ["Our DFT code projects the states on free atoms' orbitals, made orthogonal by Löwdin's method, and our own script averages over energy, so counts and shares are approximate.", "A shell's centre is the mean energy of the middle 80% of its filled states, over all its element's atoms, and its marks are the means around their 10% and 90% points. Its count includes its share of the bonds, so a formally empty shell has one too.", "What a shell has below the lowest energy that is counted, as in the 2s bands of N, O and F, is left out, so its count can be short.", "Energies are from the valence-band top, and states are counted down to −12 eV. A shell may have gaps between its marks, so its centre is a mean and needn't be a level. Weight in a distant band can pull a mark far out, and the centre too.", "The U lowers the filled states of the shell that it acts on and raises the empty ones, so these figures depend on its size.", "The shares of the highest filled and the lowest empty state are means over any states that are degenerate with them. Those within 0.3 eV can differ, since a flatter band nearby can outweigh that state.", "The rest of the states lies in shells that aren't named, such as most elements' outer s, or in no orbital, as between the atoms. Most metals' empty p shells aren't projected on, so their neighbours' counts and shares take in part of that weight.", "The d shell of La is wide enough to take in part of the neighbours' states, so its weight in the filled states can be too high.", "The f shell of La is empty in the free atom, so its count is mixed in from other states, and its weight in the filled states depends much on the projection.", "The remaining notes are on the crystal's structure and ground state.", "In our tests on oxides, the gap in r²SCAN with a U missed measured ones by 0.5 eV on average, and was about as often too wide as too narrow.", "r²SCAN+U can choose the wrong magnetic order, or give one to a crystal that really has none."], "caution": "The crystal's structure or ground state is in some doubt; see the notes after the results.", "values": {"filled_shells": {"La 5d": {"electrons_per_atom": 1.1, "centre_eV": -3.39, "lower_mark_eV": -5.4, "upper_mark_eV": -1.5}, "La 4f": {"electrons_per_atom": 0.2, "centre_eV": -2.5, "lower_mark_eV": -4.8, "upper_mark_eV": -1.2}, "Co 3d": {"electrons_per_atom": 7.1, "centre_eV": -2.79, "lower_mark_eV": -5.5, "upper_mark_eV": -0.4}, "Mn 3d": {"electrons_per_atom": 4.8, "centre_eV": -4.28, "lower_mark_eV": -5.9, "upper_mark_eV": -1.5}, "O 2p": {"electrons_per_atom": 4.9, "centre_eV": -3.01, "lower_mark_eV": -5.4, "upper_mark_eV": -1.2}}, "shares_within_0.3_eV_of_the_valence_band_top_percent": {"Co 3d": 52, "O 2p": 43, "La 5d": 2, "Mn 3d": 1, "La 4f": 1, "the rest": 2}, "shares_within_0.3_eV_of_the_conduction_band_bottom_percent": {"Mn 3d": 50, "O 2p": 34, "La 4f": 2, "La 5d": 2, "Co 3d": 1, "the rest": 12}, "shares_of_the_highest_filled_state_percent": {"O 2p": 67, "Co 3d": 29, "the rest": 2}, "shares_of_the_lowest_empty_state_percent": {"Mn 3d": 50, "O 2p": 31, "Co 3d": 2, "La 4f": 1, "La 5d": 1, "the rest": 15}, "other_spins_edge_below_the_valence_band_top_eV": 0.19, "other_spins_edge_above_the_conduction_band_bottom_eV": 0.67, "top_and_bottom_have_opposite_spins": false}, "structure": {"cell": {"a": 5.541, "c": 13.311}, "sites": [["La", "6c", 0, 0, 0.2511], ["Co", "3a", 0, 0, 0], ["Mn", "3b", 0, 0, 0.5], ["O", "18f", 0.0142, 0.444, 0.2481]], "relaxed_in": "r²SCAN+U (U = 2.3 eV on Co and 1.7 eV on Mn)", "starting_structure": "a calculated one from the Open Quantum Materials Database"}, "ground_state": {"method": "r²SCAN+U", "program": "our DFT code", "energy_above_hull_meV_per_atom": 0, "magnetic_order": "ferromagnetic"}, "notes_on_the_results": {"notes": ["The remaining notes are on the crystal's structure and ground state.", "The electrons with a U may settle in several states, and this is the lowest that a search found in this cell."]}, "run_times": {"this_property": ["Our DFT code, r²SCAN+U single point with density of states (10 atoms, 6×6×6 k-mesh, 12×12×12 k-mesh for the density of states, spin-polarised): 15 s on 16 vCPUs (AMD EPYC)."]}}